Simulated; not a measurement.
{"formula": "KGdMo2O8", "space_group": "P-1", "property": "magnetic ground state among collinear orders", "method": {"name": "r²SCAN", "program": "dft", "known_error": "On compounds whose moments are Gd's in our tests, it told rightly whether a magnet has a net moment or is an antiferromagnet in 74 of 88, and gave a net moment to 14 of the 68 antiferromagnets. Its competing phases and elements may have used one too. Put on one zero, their energies agreed within 0.13 meV per atom in nine of ten, but about one magnetic run in fifty ended in another state."}, "notes": ["The moments are spins alone, and a site's is that within a sphere whose radius is about 0.4 of its atom's shortest bond.", "In a wide-gap oxide of Ti, V, Nb, Ta, Mo or W, the gap in r²SCAN is typically 0 to 15% below the measured edge of absorption, by our tests."], "caution": "Some of these results are doubtful; see the notes after them.", "values": {"magnetic_order": "antiferromagnetic", "kind_of_order_is_decided_in_this_method": false, "net_moment_μB_per_formula_unit": 0.0, "site_moments_μB": {"Gd": [6.87, -6.87]}, "list_of_orders": [{"order": "the ground state's order (spins opposed in all of the Gd–Gd pairs at 3.87 Å, all at 3.98 Å, none at 5.29 Å and all at 9.02 Å)", "energy_meV_per_magnetic_atom": -0.3}, {"order": "spins opposed in all of the Gd–Gd pairs at 3.87 Å, all at 3.98 Å, none at 5.29 Å and none at 9.02 Å", "energy_meV_per_magnetic_atom": -0.3}, {"order": "spins opposed in all of the Gd–Gd pairs at 3.87 Å, half at 3.98 Å, all at 5.29 Å and all at 9.02 Å", "energy_meV_per_magnetic_atom": -0.2}, {"order": "spins opposed in all of the Gd–Gd pairs at 3.87 Å, half at 3.98 Å, all at 5.29 Å and none at 9.02 Å", "energy_meV_per_magnetic_atom": -0.2}, {"order": "parallel spins", "energy_meV_per_magnetic_atom": 0}]}, "structure": {"cell": {"a": 5.286, "b": 6.914, "c": 10.677, "alpha": 93.98, "beta": 103, "gamma": 112.46}, "sites": [["K", "2i", 0.19, 0.3055, 0.0567], ["Gd", "2i", 0.3075, 0.1866, 0.4382], ["Mo", "2i", 0.0424, 0.4279, 0.6714], ["Mo", "2i", 0.4249, 0.0618, 0.7832], ["O", "2i", 0.0544, 0.3573, 0.306], ["O", "2i", 0.175, 0.0595, 0.6295], ["O", "2i", 0.2387, 0.4102, 0.8185], ["O", "2i", 0.2544, 1.0018, 0.9042], ["O", "2i", 0.2727, 0.8124, 0.4147], ["O", "2i", 0.2827, 0.4831, 0.5679], ["O", "2i", 0.2882, 0.6945, 0.1579], ["O", "2i", 0.4301, 0.1267, 0.2493]], "relaxed_in": "r²SCAN", "starting_structure": "a calculated one from the Materials Project"}, "ground_state": {"method": "r²SCAN", "program": "dft", "energy_above_hull_meV_per_atom": 0}, "notes_on_the_results": {"notes": ["By their coarse meshes of k-points, the list's energies can be several meV off.", "The lowest orders that were compared lie within 1 meV per magnetic atom of each other, so in this method the crystal would order only below about 10 K, if at all, unless other pairs of spins couple more strongly.", "The magnetic order is undecided, since the lowest states are too close to rank with confidence. One of them has a net moment of 7.0 μB per formula unit, and the values are for another. Spins are opposed in all of the Gd–Gd pairs at 3.87 Å and in all at 3.98 Å. The spins form alternating (0 1 −1) layers, 2.9 Å apart.", "This is the lowest state found from 16 collinear starts. The list's distances and energies, per Gd, are from rougher runs with fewer k-points, on the structure relaxed from parallel spins. With the full k-points, and relaxed only where that promised a gain, this state lies 0.3 meV per Gd below parallel spins. Relaxing this order promised next to no gain, so its structure is the one to which the parallel start relaxed. The list leaves out further states, from −0.2 up."]}}